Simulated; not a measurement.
{"formula": "Lu3B5O12", "space_group": "Pmna", "property": "point defect", "of": {"defect": "interstitial Lu"}, "method": {"name": "HSE06 supercell at one k-point, with the atoms held where r²SCAN left them after a search in PBEsol, and corrected for its size", "program": "VASP 6.6.1, with our DFT code for the band gap and the permittivities, and pydefect 0.10.1 for the correction"}, "notes": ["Charges from +3 to −3 were calculated, in a supercell of 160 atoms whose images lie 9.1 Å apart. There, at one mean-value k-point, away from Γ, VASP relaxed 21 defect structures with PBEsol, and then, with r²SCAN, the best at each charge that the defect held. A relaxation stops, often at its first step in the second functional, once it is predicted to gain under 4 meV more in the first or 8 meV in the second, and that gain is counted. One that runs out of steps may have up to 50 meV left. The size correction (after Kumagai and Oba) uses a static permittivity of 9.6 to 10.1 by axis.", "Each charge's spin was chosen at a k-point that splits degenerate levels, and in PBEsol unless another came close there, so a higher one may be the true one. Only its likeliest places were calculated, so a lower one may have been missed. Only the nearest neighbours are listed, so longer bonds may be left out.", "The remaining notes are on the crystal's structure and ground state.", "The measured crystal that matches it was made under high pressure, and may be only metastable at normal pressure.", "The gap in r²SCAN is typically 20 to 30% too narrow, by our tests."], "caution": "Some of these results are doubtful; see the notes after them.", "structure": {"cell": {"a": 12.728, "b": 4.573, "c": 12.424}, "sites": [["Lu", "4e", 0.1322, 0, 0], ["Lu", "8i", 0.1354, 0.0028, 0.3064], ["B", "4f", 0.3384, 0.5, 0], ["B", "4h", 0, 0.4575, 0.3736], ["B", "4h", 0, 0.4628, 0.1492], ["B", "8i", 0.2019, 0.4677, 0.8491], ["O", "4g", 0.25, 0.66, 0.25], ["O", "4h", 0, 0.2394, 0.6398], ["O", "4h", 0, 0.242, 0.0697], ["O", "4h", 0, 0.3043, 0.2613], ["O", "8i", 0.0949, 0.3396, 0.855], ["O", "8i", 0.0959, 0.335, 0.4257], ["O", "8i", 0.2041, 0.2215, 0.1517], ["O", "8i", 0.2331, 0.3087, 0.5644]], "relaxed_in": "r²SCAN", "starting_structure": "a measured one from the Crystallography Open Database"}, "values": {"host_band_gap_eV": 7.17, "stable_charges": [3, 2, 1, 0, -1], "transition_levels": [{"charges": "+3/+2", "above_valence_band_eV": 4.78, "below_conduction_band_eV": 2.39}, {"charges": "+2/+1", "above_valence_band_eV": 5.39, "below_conduction_band_eV": 1.77}, {"charges": "+1/0", "above_valence_band_eV": 5.89, "below_conduction_band_eV": 1.28}, {"charges": "0/-1", "above_valence_band_eV": 6.92, "below_conduction_band_eV": 0.25}]}, "ground_state": {"method": "r²SCAN", "program": "our DFT code", "energy_above_hull_meV_per_atom": 0, "magnetic_order": "none"}, "notes_on_the_results": {"notes": ["VASP then ran HSE06 on seven of the defect's structures and on the perfect cell, with the atoms held. Those are the states that were stable in r²SCAN or might become so, and the hybrid hasn't tested any other charge. The valence-band top is the perfect cell's highest level, moved by r²SCAN's step from its k-point to the true top, and the gap of 7.2 eV is HSE06's by our DFT code.", "As the Fermi level rises through the gap, the defect's charge goes from +3 to +2, then +1, then 0, then −1. (+3/+2) lies 4.78 eV above the valence-band top and 2.39 eV below the conduction-band bottom. (+2/+1) lies 5.39 eV above the valence-band top and 1.77 eV below the conduction-band bottom. (+1/0) lies 5.89 eV above the valence-band top and 1.28 eV below the conduction-band bottom. (0/−1) lies 6.92 eV above the valence-band top and 0.25 eV below the conduction-band bottom.", "Counting from the valence-band top, the study from r²SCAN's energies, in the same gap, has (+3/+2) at 4.69 eV; (+2/+1) at 5.34 eV; (+1/0) at 5.79 eV; (0/−1) at 6.74 eV; (−1/−2) at 7.13 eV.", "At a charge of +3, it has 6 O at 2.10 to 2.17 Å. At a charge of +2, with one unpaired electron and 63% of the atoms' spin on one Lu, it has 6 O at 2.14 to 2.23 Å. At a charge of +1, it has 6 O at 2.04 to 2.23 Å, and one B atom has moved 0.9 Å away from it. At a charge of 0, with one unpaired electron and 84% of the atoms' spin on two Lu, it has 6 O at 2.07 to 2.27 Å, and one B atom has moved 0.9 Å away from it. At a charge of −1, with two unpaired electrons and 51% of the atoms' spin on one Lu, it has 6 O at 2.24 to 2.29 Å.", "In the study in r²SCAN, the last electron at a charge of −1 is bound hardly more deeply, if at all, than one that traps itself in the perfect crystal, which gains 0.30 eV with its self-interaction avoided. So it may belong or pass to the host, and that charge may not be stable. HSE06 often makes so wide a gap too narrow, by a few tenths of an eV or, in the widest, by over 2 eV, so levels may lie further from one edge or both than is given, and one just inside the true gap may be missed."], "on_the_method": {"known_error": "This sort of defect wasn't checked systematically, but donors' levels deeper than 0.1 eV were 0.3 eV from measured ones on average, and anion vacancies' 0.5 eV."}}, "run_times": {"this_property": ["Our DFT code, r²SCAN single point (80 atoms, 12 k-points): 9 s on 16 vCPUs (AMD EPYC).", "Our DFT code, HSE06 single point with band energies (80 atoms, 8 k-points, bands at 2 k-points): 5.3 min on 32 vCPUs (Intel Xeon).", "Our DFT code, r²SCAN single point with band energies (80 atoms, 32 k-points, bands at 4 k-points): 22 s on 16 vCPUs (AMD EPYC).", "Our DFT code, r²SCAN DFPT Γ-point phonons, permittivity and Born charges with their ground state (80 atoms, 12 k-points, further k-points of its own for the field's response): 4.2 min on 16 vCPUs (AMD EPYC).", "pydefect, finite-size charge corrections, 30 runs: 2 to 4 s each on 4 vCPUs, summing to 85 s.", "Its runs, timed or not, include those on the perfect crystal, and the semilocal search for the defect's structures."]}}